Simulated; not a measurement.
{"material": "amorphous SiO₂/largely crystalline HfO₂ with an oxide layer of 50% Mg and 50% V, at 3.6×10¹⁴ cations/cm²", "family": "thinner and thicker dipole layers between amorphous silica and largely crystalline hafnia", "design": {"dopant": "V", "codopant": "Mg", "share": 50, "cations": 4}, "added_cations_1e14_per_cm2": {"Mg": 1.81, "V": 1.81}, "method": "Learned potentials made this structure. NEP89 quenched the two films, and PET-MAD relaxed them, and then, with every mass set to 25 u, melted the middle of the stack at 5000 K, held it at 3200 K for 4.5 ps, cooled it to 1400 K in 9 ps and then to 100 K, and relaxed it. r²SCAN at 500 eV (PAW, Γ point, dipole correction) then relaxed it for up to 12 steps, towards 0.12 eV/Å. Atoms tagged 0 stayed where the potentials put them, and those tagged 2 moved as one body. The undoped stacks' and crystalline oxides' values were calculated beforehand in the DFT code, with the same PAW files. A threshold shift is the vacuum step of a blank, which is the same stack with a layer of HfO₂, less this stack's. The blank's layer has as many cations as this one. What HSE06 adds to the blank is taken from a blank with eight. No cell was tested for whether bonds still join the silica to the hafnia.", "check_against_measurements": "At this dose the method failed its check. With La, Al and Y, mean shifts from the blank were 0.165 V off, where predicting no shift gives 0.166, though the three came out in the measured order. From the stack with no layer, which wasn't the check's zero, they were 0.05 V off. The measured values were interpolated or scaled from other doses, and the other elements and quantities are unchecked at this one. Measured with Mg alone, in other stacks: −0.2 V (Ritzenthaler et al., ICICDT 2015) and −0.5 V (Sato et al., VLSI Symposium 2008), both at unknown doses. No measured shift was compared for V.", "limits": "There is no silicon channel, gate metal or fixed charge, and the layer was put at the interface by hand. The potentials have no explicit long-range electrostatics. PET-MAD's energies favour large dipoles more than r²SCAN's do, so it probably exaggerates differences between layers. The slab's free faces can set its gap. The melt's height is fixed by an assumed volume for each oxide, which the added thickness mostly repeats.", "note": "This is one small glass. Its step scatters from glass to glass by 0.6 to 1.2 V, depending on the layer, so only the mean of many is a prediction. A state's shares are as the DFT code divides it among the atoms, and another division would give other shares.", "zero_of_the_shifts": "The blank only adds HfO₂ to HfO₂, which should shift nothing, yet its vacuum step lies 0.21 ± 0.05 V from that of the stack with no layer, for an unknown cause. So the zero of these shifts is unsure by about that much, and those from the blank were mostly more negative than the measured ones. This layer's mean shift is negative from the blank and positive from the stack with no layer, so the calculation doesn't show which way it moves a threshold.", "threshold_shift_of_all_cells_V": {"mean": -0.188, "standard_error": 0.069, "cells": 125, "mean_from_the_stack_with_no_layer": 0.022}, "r2SCAN": {"vacuum_step_hafnia_less_silica_eV": -2.018, "slab_gap_eV": 1.452, "highest_filled_state_shares": {"O": 0.95, "Si": 0.01, "Hf": 0.03, "V": 0.0, "Mg": 0.0}, "lowest_empty_state_shares": {"O": 0.26, "Si": 0.0, "Hf": 0.03, "V": 0.71, "Mg": 0.0}, "threshold_shift_V": 0.38, "largest_force_left_eV_per_angstrom": 0.073, "dopants": {"Mg": {"effective_coordination_number": 4.11, "oxygen_bond_angstrom": 1.999, "share_of_its_oxygens_on_Si": 0.38, "share_of_its_oxygens_on_Hf": 0.88}, "V": {"effective_coordination_number": 4.0, "oxygen_bond_angstrom": 1.735, "share_of_its_oxygens_on_Si": 0.11, "share_of_its_oxygens_on_Hf": 0.89}}, "Si_O_Si_bridges": 40, "oxygens_on_one_Si": 17, "O_O_bonds": 0}, "HSE06_on_that_structure": {"vacuum_step_hafnia_less_silica_eV": -2.142, "slab_gap_eV": 2.682}, "structure_from_the_learned_potentials": {"cell_angstrom": [10.5, 10.5, 28.0], "elements": "O O Si O Si O Si O O O O Si O Si O O Si O O O O O O Si O O O O Si O O O Si Si Si O O Si O O Si O Si O O Si Si O O Si O Si Si O Si Si O O O O O O O O O O O Si O O Si Si O O Hf Hf O O O Hf Hf O O O O Hf Hf O Hf O Hf Hf O O O O O O O Hf Hf O O O O O O O O O Hf Hf O O O Hf Hf O O Hf O Hf O O O O Hf O Hf Hf O Hf Hf O O O O O Hf O Hf O O O V O V Mg O O Mg O O O O", "tags": "00001100111011010101000000110000100001011011001110101111010001100100101011122122111212212221211121221111211112211212122221222111222112221212122111111111111", "positions_angstrom": [[2.664, 7.051, 7.61], [5.564, 3.476, 8.082], [6.219, 0.589, 7.112], [2.446, 10.055, 9.022], [4.295, 4.149, 11.866], [9.023, 1.262, 10.247], [6.163, 3.412, 6.581], [1.375, 8.033, 5.578], [6.66, 9.859, 15.388], [6.741, 6.586, 10.192], [0.169, 7.553, 12.313], [8.824, 4.387, 7.399], [2.706, 4.167, 12.065], [6.6, 2.576, 12.613], [7.292, 1.156, 8.224], [0.741, 5.433, 10.814], [5.41, 6.345, 6.088], [4.148, 7.088, 9.959], [6.736, 7.254, 5.779], [0.307, 9.969, 10.249], [0.376, 8.959, 7.829], [8.032, 5.595, 8.079], [9.531, 3.603, 8.64], [0.558, 3.048, 8.662], [3.46, 4.846, 8.66], [6.916, 9.828, 6.377], [5.085, 3.153, 12.87], [6.617, 0.017, 10.542], [0.179, 8.973, 6.231], [4.008, 6.889, 5.394], [3.392, 2.081, 8.682], [5.607, 4.732, 5.764], [1.187, 4.044, 11.482], [7.649, 8.38, 6.569], [3.836, 6.4, 8.538], [9.908, 4.815, 6.259], [5.872, 1.86, 6.115], [9.841, 0.244, 11.202], [5.21, 6.528, 7.686], [1.359, 7.717, 9.927], [0.745, 3.3, 17.471], [7.77, 8.082, 8.18], [5.377, 6.906, 11.026], [9.303, 6.997, 10.04], [9.162, 8.438, 5.932], [3.307, 0.58, 8.06], [7.963, 6.808, 9.158], [8.814, 9.701, 11.851], [7.435, 3.37, 13.798], [0.934, 4.253, 6.153], [4.617, 3.462, 10.464], [4.21, 3.451, 8.946], [7.424, 1.276, 9.924], [8.505, 8.376, 16.46], [1.155, 9.144, 9.213], [7.343, 8.364, 15.301], [0.987, 2.714, 5.532], [4.971, 5.628, 11.968], [1.383, 4.032, 7.683], [1.86, 5.415, 5.52], [4.829, 0.07, 7.808], [1.101, 3.007, 10.197], [7.003, 2.521, 11.013], [2.594, 0.757, 6.605], [7.766, 3.491, 6.6], [6.738, 1.013, 13.189], [0.278, 0.039, 5.724], [2.464, 6.873, 5.99], [5.619, 8.2, 11.94], [0.528, 1.597, 7.913], [0.237, 6.947, 10.811], [1.073, 1.298, 6.383], [5.011, 3.264, 18.885], [4.712, 7.014, 18.998], [10.181, 4.256, 14.576], [2.432, 8.63, 22.186], [0.962, 8.633, 20.792], [10.046, 10.077, 18.637], [8.933, 8.641, 20.585], [2.434, 1.628, 22.185], [8.51, 8.338, 18.499], [10.048, 3.305, 18.824], [9.912, 6.977, 18.888], [1.286, 10.381, 22.606], [7.532, 10.24, 18.491], [2.433, 5.126, 22.183], [10.35, 3.379, 21.07], [9.634, 2.082, 14.668], [7.687, 5.131, 22.17], [3.731, 6.879, 22.555], [5.096, 6.88, 21.08], [0.894, 9.963, 16.973], [3.73, 10.379, 22.56], [2.574, 0.064, 17.876], [9.702, 9.951, 14.487], [8.804, 4.603, 16.372], [8.933, 1.63, 20.588], [7.56, 3.393, 18.62], [0.965, 5.129, 20.787], [5.094, 10.38, 21.082], [3.552, 1.72, 18.517], [7.93, 8.297, 13.804], [0.658, 8.268, 15.792], [0.823, 6.001, 14.802], [3.679, 8.634, 20.599], [7.401, 6.618, 18.245], [4.828, 10.441, 18.985], [6.009, 4.506, 16.628], [4.975, 1.711, 17.008], [6.208, 8.631, 20.786], [5.097, 3.379, 21.079], [5.399, 6.527, 17.185], [0.041, 1.598, 17.27], [6.211, 1.628, 20.793], [0.612, 5.094, 17.691], [10.352, 6.88, 21.068], [1.581, 6.521, 16.601], [8.984, 6.883, 22.538], [6.54, 10.378, 22.604], [7.686, 8.632, 22.171], [8.936, 5.132, 20.585], [9.031, 5.171, 18.274], [1.286, 3.38, 22.606], [8.982, 10.383, 22.548], [3.682, 1.627, 20.599], [3.532, 6.262, 16.571], [6.939, 9.652, 12.3], [5.063, 8.663, 17.1], [7.688, 1.629, 22.175], [10.348, 10.383, 21.072], [3.731, 3.376, 22.555], [3.628, 8.716, 18.555], [8.912, 1.464, 18.391], [6.211, 5.131, 20.785], [6.541, 3.384, 22.601], [1.289, 6.878, 22.601], [1.862, 8.161, 17.898], [8.981, 3.382, 22.541], [9.987, 7.558, 14.126], [3.682, 5.126, 20.599], [6.039, 10.479, 17.212], [0.964, 1.631, 20.79], [6.542, 6.882, 22.599], [2.14, 2.966, 18.229], [6.214, 3.133, 17.607], [7.423, 1.71, 16.836], [0.132, 0.768, 14.172], [7.755, 1.576, 14.832], [0.268, 0.868, 12.409], [1.459, 0.468, 15.233], [7.357, 5.106, 14.963], [0.273, 3.741, 12.76], [6.485, 6.975, 15.504], [8.934, 5.866, 14.088], [1.001, 3.516, 15.882]]}, "structure_after_r2SCAN": {"cell_angstrom": [10.5, 10.5, 28.0], "elements": "O O Si O Si O Si O O O O Si O Si O O Si O O O O O O Si O O O O Si O O O Si Si Si O O Si O O Si O Si O O Si Si O O Si O Si Si O Si Si O O O O O O O O O O O Si O O Si Si O O Hf Hf O O O Hf Hf O O O O Hf Hf O Hf O Hf Hf O O O O O O O Hf Hf O O O O O O O O O Hf Hf O O O Hf Hf O O Hf O Hf O O O O Hf O Hf Hf O Hf Hf O O O O O Hf O Hf O O O V O V Mg O O Mg O O O O", "tags": "00001100111011010101000000110000100001011011001110101111010001100100101011122122111212212221211121221111211112211212122221222111222112221212122111111111111", "positions_angstrom": [[2.664, 7.051, 7.61], [5.564, 3.476, 8.082], [6.219, 0.589, 7.112], [2.446, 10.055, 9.022], [4.187, 4.14, 11.879], [8.965, 1.232, 10.356], [6.163, 3.412, 6.581], [1.375, 8.033, 5.578], [6.134, 9.38, 15.084], [6.714, 6.61, 10.214], [0.07, 7.436, 12.262], [8.824, 4.387, 7.399], [2.603, 4.142, 12.122], [6.424, 2.448, 12.49], [7.292, 1.156, 8.224], [0.742, 5.383, 10.742], [5.41, 6.345, 6.088], [4.106, 7.071, 9.964], [6.736, 7.254, 5.779], [0.183, 9.901, 10.187], [0.376, 8.959, 7.829], [8.032, 5.595, 8.079], [9.531, 3.603, 8.64], [0.558, 3.048, 8.662], [3.46, 4.846, 8.66], [6.916, 9.828, 6.377], [4.977, 3.124, 12.873], [6.629, -0.135, 10.469], [0.179, 8.973, 6.231], [4.008, 6.889, 5.394], [3.392, 2.081, 8.682], [5.607, 4.732, 5.764], [1.128, 3.986, 11.429], [7.649, 8.38, 6.569], [3.836, 6.4, 8.538], [9.908, 4.815, 6.259], [5.872, 1.86, 6.115], [9.778, 0.133, 11.228], [5.21, 6.528, 7.686], [1.357, 7.71, 9.931], [0.117, 2.872, 17.226], [7.77, 8.082, 8.18], [5.318, 6.874, 11.028], [9.287, 6.961, 10.001], [9.162, 8.438, 5.932], [3.307, 0.58, 8.06], [7.931, 6.802, 9.15], [8.733, 9.676, 11.974], [7.364, 3.216, 13.6], [0.934, 4.253, 6.153], [4.53, 3.463, 10.485], [4.21, 3.451, 8.946], [7.395, 1.173, 9.899], [8.058, 7.918, 16.208], [1.151, 9.136, 9.207], [6.924, 7.954, 15.018], [0.987, 2.714, 5.532], [4.92, 5.591, 11.975], [1.383, 4.032, 7.683], [1.86, 5.415, 5.52], [4.829, 0.07, 7.808], [1.14, 2.947, 10.166], [6.822, 2.394, 10.914], [2.594, 0.757, 6.605], [7.766, 3.491, 6.6], [6.463, 0.908, 13.121], [0.278, 0.039, 5.724], [2.464, 6.873, 5.99], [5.443, 8.175, 11.943], [0.528, 1.597, 7.913], [0.221, 6.892, 10.748], [1.073, 1.298, 6.383], [4.352, 2.807, 18.602], [4.135, 6.562, 18.692], [9.688, 3.929, 14.266], [1.764, 8.152, 21.896], [0.294, 8.155, 20.502], [9.416, 9.654, 18.395], [8.264, 8.163, 20.295], [1.766, 1.15, 21.895], [7.869, 7.872, 18.231], [9.395, 2.822, 18.557], [9.271, 6.521, 18.625], [0.618, 9.903, 22.316], [6.89, 9.759, 18.128], [1.765, 4.648, 21.893], [9.682, 2.901, 20.78], [9.325, 1.799, 14.32], [7.018, 4.653, 21.88], [3.063, 6.4, 22.266], [4.428, 6.402, 20.79], [0.245, 9.524, 16.702], [3.062, 9.901, 22.271], [1.906, -0.443, 17.701], [9.459, 9.724, 14.731], [8.246, 4.198, 16.107], [8.265, 1.152, 20.298], [6.907, 2.967, 18.334], [0.297, 4.65, 20.497], [4.426, 9.902, 20.792], [2.923, 1.224, 18.217], [7.681, 8.032, 13.601], [0.312, 7.831, 15.574], [0.362, 5.61, 14.6], [3.01, 8.156, 20.31], [6.775, 6.18, 17.944], [4.223, 9.981, 18.677], [5.401, 4.071, 16.349], [4.341, 1.272, 16.691], [5.54, 8.153, 20.496], [4.429, 2.901, 20.79], [4.832, 6.139, 16.865], [-0.672, 1.175, 16.935], [5.542, 1.15, 20.503], [-0.001, 4.629, 17.534], [9.683, 6.402, 20.778], [1.058, 6.015, 16.43], [8.315, 6.405, 22.248], [5.872, 9.9, 22.314], [7.017, 8.153, 21.882], [8.268, 4.654, 20.295], [8.414, 4.712, 18.014], [0.618, 2.902, 22.316], [8.313, 9.905, 22.258], [3.014, 1.149, 20.309], [2.984, 5.755, 16.299], [6.798, 9.567, 12.269], [4.418, 8.22, 16.761], [7.02, 1.151, 21.886], [9.68, 9.905, 20.783], [3.062, 2.897, 22.266], [3.008, 8.248, 18.27], [8.26, 0.994, 18.12], [5.542, 4.653, 20.496], [5.873, 2.905, 22.311], [0.62, 6.399, 22.311], [1.247, 7.608, 17.754], [8.313, 2.904, 22.251], [9.658, 7.239, 13.948], [3.014, 4.648, 20.309], [5.404, 10.033, 16.847], [0.296, 1.153, 20.501], [5.874, 6.404, 22.309], [1.471, 2.433, 17.997], [5.553, 2.7, 17.328], [6.806, 1.292, 16.564], [-0.086, 0.484, 14.147], [7.486, 1.485, 14.736], [0.317, 0.577, 12.439], [1.203, 0.257, 15.226], [6.933, 4.857, 14.691], [0.076, 3.568, 12.55], [6.019, 6.597, 15.194], [8.524, 5.605, 13.83], [0.453, 3.177, 15.67]]}, "run_times": ["melt and quench of 2 cells with the learned potential PET-MAD, 64 runs (155 atoms): 1,816 to 5,618 s each on 4 vCPUs (AMD EPYC, Intel Xeon).", "r²SCAN relaxation, 128 runs (155 atoms): 90 to 798 s each on 16 vCPUs (AMD EPYC, Intel Xeon).", "HSE06 single point, 4 runs (155 atoms): 434 to 780 s each on 16 vCPUs (AMD EPYC)."]}